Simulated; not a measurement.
{"material": "amorphous SiO₂/largely crystalline HfO₂ with an oxide layer of 75% Dy and 25% Sc", "family": "dipole layers between amorphous silica and largely crystalline hafnia", "design": {"dopant": "Sc", "codopant": "Dy", "share": 75}, "added_cations_1e14_per_cm2": {"Dy": 5.44, "Sc": 1.81}, "method": "Learned potentials made this structure. NEP89 quenched the two films, and PET-MAD relaxed them, and then, with every mass set to 25 u, melted the middle of the stack at 5000 K, held it at 3200 K for 4.5 ps, cooled it to 1400 K in 9 ps and then to 100 K, and relaxed it. r²SCAN in our DFT code at 500 eV (PAW, Γ point, dipole correction) then relaxed it for up to 12 steps, towards 0.12 eV/Å. Atoms tagged 0 stayed where the potentials put them, and those tagged 2 moved as one body. The undoped stacks' and crystalline oxides' values were calculated beforehand in our DFT code, with the same PAW files. A threshold shift is the vacuum step of a blank, which is the same stack with a layer of HfO₂, less this stack's. The learned potential is poor for open 4f shells, so it melted Y in place of Dy, and only the DFT relaxation tells the two apart. There Dy is trivalent, with its 4f electrons held in the core, so their levels are left out of the gap.", "check_against_measurements": "This method missed its check: for six elements, differences between mean shifts were 0.32 V off, where 0.25 was allowed and predicting no change gives 0.44. That supports a large change's direction, and not its size. The other quantities are unchecked. Measured with Dy alone, in other stacks: about −0.25 V from a 1 nm cap, of which an unknown share reached the interface (Van Elshocht et al., Journal of Vacuum Science and Technology B 27, 209, 2009). Measured with Sc alone, in other stacks: −0.05 V for a whole film of its oxide, with fixed charge taken out (Adachi et al., ECS Transactions 11(4), 157, 2007).", "limits": "There is no silicon channel, gate metal or fixed charge, and the layer was put at the interface by hand. The potentials have no explicit long-range electrostatics. PET-MAD's energies favour large dipoles more than r²SCAN's do, so it probably exaggerates differences between layers. The slab's free faces can set its gap. The melt's height is fixed by an assumed volume for each oxide, which the added thickness mostly repeats.", "note": "This is one small glass. Its step scatters from glass to glass by 0.6 to 1.2 V, depending on the layer, so only the mean of many is a prediction. A state's shares are as our DFT code divides it among the atoms, and another division would give other shares.", "caution": "Some of these results are doubtful; see the notes after them.", "zero_of_the_shifts": "The blank only adds HfO₂ to HfO₂, which should shift nothing, yet its vacuum step lies 0.26 ± 0.05 V from that of the stack with no layer, for an unknown cause. So the zero of these shifts is unsure by about that much, and those from the blank were mostly more negative than the measured ones.", "threshold_shift_of_all_cells_V": {"mean": -0.432, "standard_error": 0.078, "cells": 127, "mean_from_the_stack_with_no_layer": -0.169}, "r2SCAN": {"vacuum_step_hafnia_less_silica_eV": -0.83, "slab_gap_eV": 4.339, "highest_filled_state_shares": {"O": 0.95, "Si": 0.0, "Hf": 0.04, "Dy": 0.0, "Sc": 0.0}, "lowest_empty_state_shares": {"O": 0.48, "Si": 0.05, "Hf": 0.05, "Dy": 0.12, "Sc": 0.29}, "threshold_shift_V": -0.795, "largest_force_left_eV_per_angstrom": 0.218, "dopants": {"Dy": {"effective_coordination_number": 5.06, "oxygen_bond_angstrom": 2.249, "share_of_its_oxygens_on_Si": 0.41, "share_of_its_oxygens_on_Hf": 0.66}, "Sc": {"effective_coordination_number": 4.41, "oxygen_bond_angstrom": 2.076, "share_of_its_oxygens_on_Si": 0.6, "share_of_its_oxygens_on_Hf": 0.6}}, "Si_O_Si_bridges": 39, "oxygens_on_one_Si": 18, "O_O_bonds": 0}, "structure_from_the_learned_potentials": {"cell_angstrom": [10.5, 10.5, 29.0], "elements": "O Si O O O O O O O O O O O Si Si Si O O Si Si O O O O Si Si O Si Si O Si O Si O O O O Si O Si Si O O O Si O O O O O Si O O O O O O O Si O Si O Si O O Si Si Si Si O O O O Hf O O O Hf O O O Hf O O Hf O O Hf Hf O O Hf O O O O Hf O O O O Hf Hf O Hf O Hf Hf O Hf O O O Hf O O Hf O O Hf O O O Hf Hf O Hf O O O O Hf Hf O O Hf O O O O O Hf O O O O O Dy Sc O Dy O O O Dy O Sc Dy O O O O Dy Dy", "tags": "10011000111011110011001000001110011011000111110101101001111000011100110012112122211122112221111112212122222121121222112122112111221221122111222111111111111111111111", "positions_angstrom": [[7.925, 0.007, 10.921], [8.002, 7.991, 6.05], [7.133, 3.147, 7.421], [7.756, 6.764, 9.565], [2.47, 5.895, 10.992], [8.863, 3.274, 5.513], [6.727, 7.056, 5.664], [1.797, 2.548, 8.5], [5.759, 5.387, 14.182], [1.629, 4.665, 13.194], [3.09, 8.179, 9.874], [3.029, 1.208, 6.586], [10.322, 5.564, 11.688], [4.487, 6.226, 14.873], [6.816, 4.065, 13.945], [2.125, 7.999, 14.146], [7.755, 9.486, 5.388], [6.931, 1.698, 5.164], [2.071, 4.251, 14.758], [6.514, 9.87, 11.461], [6.109, 5.636, 7.796], [7.339, 0.576, 7.525], [0.324, 3.189, 10.396], [2.779, 5.827, 8.402], [5.842, 5.8, 6.209], [6.678, 1.872, 8.292], [9.803, 2.257, 7.969], [6.895, 0.259, 5.966], [3.972, 9.556, 9.74], [3.189, 0.283, 10.43], [1.301, 5.944, 12.128], [10.271, 7.116, 8.181], [10.006, 3.238, 6.651], [2.383, 9.592, 13.868], [2.46, 2.71, 14.81], [5.298, 10.439, 5.968], [6.689, 4.593, 10.175], [6.164, 3.264, 10.919], [10.113, 4.796, 7.096], [2.876, 5.554, 6.802], [8.895, 7.682, 8.84], [6.836, 2.129, 9.894], [6.944, 3.433, 12.382], [6.977, 8.587, 12.451], [9.487, 10.069, 10.716], [0.609, 1.186, 15.759], [8.03, 8.326, 7.635], [1.339, 7.792, 15.535], [1.516, 6.285, 6.217], [0.76, 4.564, 15.707], [9.602, 0.562, 15.916], [4.183, 9.732, 8.134], [4.586, 3.126, 11.089], [0.881, 2.665, 6.001], [4.234, 6.1, 6.078], [9.484, 8.725, 9.872], [8.407, 4.502, 14.147], [5.514, 9.341, 10.288], [3.323, 6.58, 9.766], [3.01, 3.944, 6.609], [10.464, 6.344, 6.758], [6.355, 4.455, 5.394], [4.367, 0.51, 7.172], [6.396, 2.87, 14.913], [10.409, 0.682, 9.912], [6.375, 5.918, 9.359], [2.219, 2.569, 6.92], [7.271, 3.165, 5.808], [0.271, 2.13, 9.223], [4.938, 6.434, 9.936], [9.401, 7.14, 5.751], [5.075, 1.674, 8.074], [7.799, 7.322, 20.223], [9.494, 10.008, 23.408], [6.062, 7.515, 18.265], [2.474, 7.399, 18.147], [5.994, 8.545, 22.014], [7.828, 3.318, 18.538], [2.494, 0.768, 21.828], [2.495, 3.293, 22.016], [7.745, 0.802, 23.784], [9.524, 6.268, 19.648], [3.331, 5.159, 15.254], [6.996, 9.553, 15.063], [7.743, 7.426, 22.304], [4.242, 6.053, 23.775], [3.652, 7.293, 13.822], [2.814, 1.116, 16.058], [2.495, 10.01, 23.409], [4.245, 8.861, 23.835], [9.492, 0.762, 21.825], [4.319, 3.123, 18.422], [7.985, 4.862, 19.777], [2.353, 1.808, 18.002], [8.212, 1.264, 16.282], [8.88, 4.492, 17.218], [6.136, 1.254, 16.093], [4.244, 0.802, 23.779], [2.494, 8.543, 22.017], [0.979, 1.933, 12.532], [5.995, 6.019, 21.823], [4.289, 8.519, 17.834], [4.244, 2.178, 22.308], [9.494, 3.288, 22.019], [5.994, 4.762, 23.404], [7.741, 3.612, 23.834], [4.243, 7.429, 22.306], [0.902, 8.55, 17.435], [7.743, 8.86, 23.831], [2.322, 6.07, 19.668], [4.181, 1.94, 20.056], [0.746, 3.609, 23.834], [5.792, 4.471, 18.61], [5.995, 10.011, 23.408], [9.496, 8.54, 22.016], [0.742, 6.05, 23.784], [9.558, 0.709, 19.693], [4.24, 6.806, 20.124], [9.498, 6.012, 21.823], [2.39, 0.577, 19.657], [2.488, 6.017, 21.825], [4.245, 3.612, 23.834], [2.87, 4.47, 18.533], [8.398, 8.853, 13.861], [0.744, 7.423, 22.309], [5.753, 9.979, 17.412], [6.184, 6.137, 19.703], [0.752, 9.968, 19.062], [0.745, 8.859, 23.836], [7.744, 6.053, 23.775], [9.755, 9.68, 16.759], [2.494, 4.761, 23.407], [7.743, 2.175, 22.31], [0.738, 7.288, 20.241], [9.748, 7.295, 17.869], [0.745, 2.174, 22.308], [5.994, 3.295, 22.014], [3.991, 9.745, 19.455], [4.493, 0.409, 15.145], [0.824, 1.824, 20.247], [5.997, 0.769, 21.827], [9.494, 4.76, 23.408], [0.742, 0.8, 23.78], [7.818, 1.955, 20.196], [6.304, 2.015, 18.055], [8.687, 7.364, 15.077], [8.088, 9.977, 19.076], [6.092, 0.364, 19.575], [0.736, 0.285, 13.441], [0.505, 4.917, 19.364], [7.729, 8.697, 17.29], [10.055, 9.683, 12.183], [4.361, 2.313, 16.633], [1.247, 7.332, 12.954], [9.913, 3.619, 12.34], [4.844, 7.368, 15.956], [9.378, 5.524, 15.663], [0.744, 3.465, 17.837], [5.647, 0.249, 12.472], [9.415, 0.064, 14.347], [9.556, 2.168, 18.332], [2.682, 9.734, 16.982], [2.68, 2.238, 10.999], [5.028, 9.298, 13.947]]}, "structure_after_r2SCAN": {"cell_angstrom": [10.5, 10.5, 29.0], "elements": "O Si O O O O O O O O O O O Si Si Si O O Si Si O O O O Si Si O Si Si O Si O Si O O O O Si O Si Si O O O Si O O O O O Si O O O O O O O Si O Si O Si O O Si Si Si Si O O O O Hf O O O Hf O O O Hf O O Hf O O Hf Hf O O Hf O O O O Hf O O O O Hf Hf O Hf O Hf Hf O Hf O O O Hf O O Hf O O Hf O O O Hf Hf O Hf O O O O Hf Hf O O Hf O O O O O Hf O O O O O Dy Sc O Dy O O O Dy O Sc Dy O O O O Dy Dy", "tags": "10011000111011110011001000001110011011000111110101101001111000011100110012112122211122112221111112212122222121121222112122112111221221122111222111111111111111111111", "positions_angstrom": [[8.141, 0.071, 10.75], [8.002, 7.991, 6.05], [7.133, 3.147, 7.421], [7.799, 6.734, 9.56], [2.647, 5.777, 10.929], [8.863, 3.274, 5.513], [6.727, 7.056, 5.664], [1.797, 2.548, 8.5], [6.346, 5.206, 14.052], [2.347, 4.596, 13.188], [3.228, 8.165, 9.915], [3.029, 1.208, 6.586], [10.685, 5.392, 12.02], [5.09, 6.048, 14.73], [7.44, 3.939, 13.898], [2.696, 7.82, 14.112], [7.755, 9.486, 5.388], [6.931, 1.698, 5.164], [2.786, 4.07, 14.694], [6.812, 9.796, 11.315], [6.109, 5.636, 7.796], [7.339, 0.576, 7.525], [0.186, 3.123, 10.404], [2.779, 5.827, 8.402], [5.842, 5.8, 6.209], [6.678, 1.872, 8.292], [9.803, 2.257, 7.969], [6.895, 0.259, 5.966], [4.148, 9.52, 9.754], [3.43, 0.252, 10.514], [1.699, 5.798, 12.24], [10.271, 7.116, 8.181], [10.006, 3.238, 6.651], [2.999, 9.402, 13.805], [3.224, 2.544, 14.653], [5.298, 10.439, 5.968], [6.757, 4.554, 10.15], [6.468, 3.217, 10.986], [10.113, 4.796, 7.096], [2.876, 5.554, 6.802], [8.895, 7.682, 8.84], [6.934, 2.095, 9.864], [7.554, 3.402, 12.271], [7.432, 8.503, 12.21], [9.677, 10.071, 10.607], [1.419, 0.924, 15.442], [8.03, 8.326, 7.635], [2.023, 7.549, 15.533], [1.516, 6.285, 6.217], [1.5, 4.346, 15.674], [10.503, 0.218, 15.834], [4.183, 9.732, 8.134], [4.935, 3.042, 11.398], [0.881, 2.665, 6.001], [4.234, 6.1, 6.078], [9.559, 8.652, 9.899], [8.986, 4.387, 14.215], [5.734, 9.293, 10.169], [3.417, 6.562, 9.741], [3.01, 3.944, 6.609], [10.464, 6.344, 6.758], [6.355, 4.455, 5.394], [4.367, 0.51, 7.172], [7.114, 2.611, 14.71], [10.645, 0.584, 9.762], [6.433, 5.879, 9.352], [2.219, 2.569, 6.92], [7.271, 3.165, 5.808], [0.305, 2.118, 9.205], [5.018, 6.406, 9.928], [9.401, 7.14, 5.751], [5.075, 1.674, 8.074], [8.761, 6.992, 19.801], [10.451, 9.759, 23.027], [6.992, 7.163, 17.868], [3.465, 7.068, 17.83], [6.95, 8.296, 21.633], [8.686, 3.028, 18.313], [3.451, 0.519, 21.447], [3.452, 3.044, 21.635], [8.701, 0.553, 23.402], [10.386, 5.782, 19.248], [4.026, 4.976, 15.267], [7.68, 9.456, 14.732], [8.7, 7.177, 21.923], [5.199, 5.804, 23.394], [4.158, 7.035, 13.686], [3.589, 0.853, 15.8], [3.451, 9.761, 23.028], [5.202, 8.612, 23.454], [10.449, 0.513, 21.444], [5.25, 2.854, 18.063], [8.802, 4.471, 19.684], [3.252, 1.579, 17.711], [9.068, 0.921, 15.887], [9.884, 4.469, 17.372], [6.964, 0.915, 15.786], [5.201, 0.553, 23.398], [3.451, 8.294, 21.636], [1.381, 1.818, 12.484], [6.952, 5.77, 21.442], [5.214, 8.22, 17.66], [5.201, 1.928, 21.928], [10.451, 3.039, 21.638], [6.951, 4.513, 23.024], [8.698, 3.363, 23.453], [5.199, 7.18, 21.925], [1.803, 8.234, 17.544], [8.7, 8.611, 23.45], [3.264, 5.766, 19.351], [5.13, 1.695, 19.709], [1.702, 3.36, 23.453], [6.757, 4.193, 18.222], [6.952, 9.762, 23.027], [10.452, 8.29, 21.635], [1.698, 5.801, 23.403], [10.486, 0.371, 19.303], [5.203, 6.602, 19.746], [10.454, 5.763, 21.442], [3.355, 0.3, 19.318], [3.445, 5.768, 21.444], [5.201, 3.363, 23.453], [3.822, 4.202, 18.243], [9.002, 8.599, 13.618], [1.7, 7.174, 21.928], [6.675, 9.672, 17.184], [7.12, 5.833, 19.36], [1.708, 9.635, 19.116], [1.701, 8.61, 23.455], [8.7, 5.804, 23.394], [10.72, 9.642, 17.031], [3.45, 4.512, 23.026], [8.7, 1.926, 21.928], [1.626, 7.036, 19.72], [10.576, 6.952, 17.477], [1.701, 1.925, 21.927], [6.951, 3.046, 21.633], [4.968, 9.476, 19.253], [5.227, 0.021, 15.039], [1.751, 1.631, 19.83], [6.953, 0.52, 21.446], [10.451, 4.511, 23.027], [1.699, 0.551, 23.399], [8.748, 1.676, 19.849], [7.204, 1.73, 17.72], [9.273, 7.221, 14.996], [8.925, 9.654, 18.929], [6.989, 0.12, 19.266], [1.337, 0.045, 13.254], [1.509, 4.566, 19.292], [8.612, 8.444, 17.076], [10.271, 9.757, 12.084], [5.206, 2.012, 16.32], [1.69, 7.258, 12.959], [10.156, 3.425, 12.448], [5.554, 7.281, 15.664], [10.285, 5.581, 15.77], [1.65, 3.134, 17.75], [5.957, 0.092, 12.385], [10.408, -0.729, 14.472], [10.395, 1.852, 17.938], [3.442, 9.535, 17.0], [3.011, 2.242, 11.023], [5.629, 8.961, 13.774]]}, "notes_on_the_results": {"known_limit": "Where our DFT code holds a lanthanide's 4f shell in the core, it uses pslibrary's PAW files with an added f projector. That projector was set by agreement with VASP, so a repeat in VASP isn't wholly independent. "}, "run_times": ["melt and quench of 2 cells with the learned potential PET-MAD, 64 runs (164 atoms): 2,870 to 5,125 s each on 4 vCPUs (AMD EPYC).", "r²SCAN relaxation in our DFT code, 128 runs (164 atoms): 122 to 1,159 s each on 16 vCPUs (AMD EPYC, Intel Xeon).", "HSE06 single point in our DFT code, 4 runs (164 atoms): 461 to 818 s each on 16 vCPUs (AMD EPYC, Intel Xeon)."]}